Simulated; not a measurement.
{"formula": "Sc2Pt2Si3", "space_group": "Cmcm", "property": "orbital make-up of the electronic states", "method": {"name": "r²SCAN, with Löwdin's projections of the states", "program": "our DFT code", "known_error": "In our tests on 61 crystals, our DFT code and VASP agreed within 0.05 eV on a centre and 1 point on a share nine times in ten, but another choice of orbitals often changes a share by 10 to 60% of itself, and typically moves a centre by 0.1 eV, or by 0.3 for an early metal's d and 0.7 for a metal's p."}, "notes": ["Our DFT code projects the states on free atoms' orbitals, made orthogonal by Löwdin's method, and our own script averages over energy, so counts and shares are approximate.", "A shell's centre is the mean energy of the middle 80% of its filled states, over all its element's atoms, and its marks are the means around their 10% and 90% points. Its count includes its share of the bonds, so a formally empty shell has one too.", "Energies are from the Fermi level, and states are counted down to −12 eV, or −17 for Sc 3d and Si 3p. A shell may have gaps between its marks, so its centre is a mean and needn't be a level. Weight in a distant band can pull a mark far out, and the centre too.", "Densities of states are of both spins, and are converged to about 5%, except beside narrow peaks and in dips. Those at the Fermi level are averaged over about 0.1 eV, so beside a steep edge they take in its tail.", "The rest of the states lies in shells that aren't named, such as most elements' outer s, or in no orbital, as between the atoms. Most metals' empty p shells aren't projected on, so their neighbours' counts and shares take in part of that weight.", "The d shell of Sc is wide enough to take in part of the neighbours' states, so its weight in the filled states and at the Fermi level can be too high.", "These states are calculated without spin–orbit coupling, which would split Pt 5d."], "values": {"filled_shells": {"Sc 3d": {"electrons_per_atom": 2.0, "centre_eV": -2.45, "lower_mark_eV": -7.2, "upper_mark_eV": -0.3}, "Pt 5d": {"electrons_per_atom": 9.0, "centre_eV": -4.6, "lower_mark_eV": -6.8, "upper_mark_eV": -2.3}, "Si 3p": {"electrons_per_atom": 3.1, "centre_eV": -4.37, "lower_mark_eV": -8.0, "upper_mark_eV": -1.3}}, "states_at_the_fermi_level_per_eV_per_atom": 0.37, "mean_states_per_eV_per_atom_in_ranges_from_the_fermi_level": {"−1.5 to 0 eV": 0.35, "−0.3 to 0 eV": 0.34, "0 to 0.3 eV": 0.42, "0 to 1.5 eV": 0.41}, "shares_at_the_fermi_level_percent": {"Sc 3d": 45, "Si 3p": 24, "Pt 5d": 20, "the rest": 11}, "states_at_the_fermi_level_per_eV_per_atom_of_its_element": {"Sc 3d": 0.59, "Pt 5d": 0.26, "Si 3p": 0.21}}, "structure": {"cell": {"a": 3.968, "b": 16.996, "c": 6.81}, "sites": [["Sc", "4c", 0, 0.0528, 0.25], ["Sc", "4c", 0, 0.8485, 0.25], ["Pt", "8f", 0, 0.3097, 0.5452], ["Si", "4c", 0, 0.2258, 0.25], ["Si", "8f", 0, 0.4401, 0.0746]], "relaxed_in": "r²SCAN", "starting_structure": "a calculated one from the Alexandria database"}, "ground_state": {"method": "r²SCAN", "program": "our DFT code", "energy_above_hull_meV_per_atom": 74, "magnetic_order": "none"}, "notes_on_the_results": {"notes": ["Within 1.5 eV of the Fermi level the density of states, per eV and atom and averaged over about 0.1 eV, is highest (0.59) at the upper end of that range. Within 1.5 eV of the Fermi level it is lowest (0.28) at +0.60 eV."]}, "run_times": {"this_property": ["Our DFT code, r²SCAN single point with density of states (14 atoms, 405 k-points, 2,890-point k-mesh for the density of states): 38 s on 16 vCPUs (AMD EPYC)."]}}